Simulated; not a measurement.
{"formula": "Mg2NiRuGe2", "space_group": "Ibam", "property": "relaxed structure and formation energy", "method": {"name": "r²SCAN", "program": "dft", "known_error": "On alloys and other crystals with few anions or none in our tests, it missed measured formation enthalpies by 0.05 eV per atom and volumes by 1.5% on average. Its competing phases and elements may have used any of our builds. Put on one zero, their energies agreed within 0.13 meV per atom in nine of ten, but about one magnetic run in fifty ended in another state."}, "notes": ["A learned potential took the relaxation's first steps, and DFT finished it. No distortion of lower symmetry was looked for, except any that an order of spins or orbitals brings, so the crystal may be unstable against one.", "The hull is built from a list of measured and predicted phases of these elements, in the same method. Most of those were relaxed by a learned potential and then loosely by DFT, which in a few left the potential's cell as it was.", "In our tests the cohesive energies of 22 transition metals missed by 0.4 eV per atom on average, and a compound carries its elements' errors in proportion.", "The states at the Fermi level are averaged over about 0.1 eV.", "Our list of phases has no other structure of this formula, so none was compared."], "structure": {"cell": {"a": 5.604, "b": 12.036, "c": 5.847}, "sites": [["Mg", "8j", 0.247, 0.1573, 0], ["Ni", "4a", 0, 0, 0.25], ["Ru", "4b", 0.5, 0, 0.25], ["Ge", "8j", 0.2467, 0.886, 0]], "relaxed_in": "r²SCAN", "before_relaxation": {"source": "a calculated one from the Alexandria database", "space_group": "Ibam", "cell": {"a": 5.655, "b": 12.111, "c": 5.913}, "sites": [["Mg", "8j", 0.2478, 0.1574, 0], ["Ni", "4a", 0, 0, 0.25], ["Ru", "4b", 0.5, 0, 0.25], ["Ge", "8j", 0.2461, 0.8855, 0]]}}, "values": {"formation_energy_eV_per_atom": -0.359, "energy_above_hull_meV_per_atom": 8, "cohesive_energy_eV_per_atom": 4.05, "band_gap_eV": 0.0, "states_at_fermi_level_per_eV_per_atom": 0.38, "unenhanced_sommerfeld_coefficient_mJ_per_K2_per_mol_of_atoms": 0.91, "density_g_per_cm3": 5.96, "volume_Å3_per_atom": 16.43, "magnetic_order": "none", "dimensions_of_bonding": 3, "is_polar": false, "nearest_neighbours_Å": {"Ni–Ge": 2.43, "Ru–Ge": 2.46, "Mg–Ge": 2.75}, "neighbours": {"Mg": "5 Ge at 2.75 to 2.97 Å, 2 Ni at 2.76 Å and 2 Ru at 2.78 Å [1 more Ge at 3.26 Å]", "Ni": "4 Ge at 2.43 Å, 4 Mg at 2.76 Å, 2 Ru at 2.80 Å and 2 Ni at 2.92 Å", "Ru": "4 Ge at 2.46 Å, 4 Mg at 2.78 Å, 2 Ni at 2.80 Å and 2 Ru at 2.92 Å", "Ge": "2 Ni at 2.43 Å, 2 Ru at 2.46 Å and 5 Mg at 2.75 to 2.97 Å [1 more Mg at 3.26 Å]"}, "shortest_distances_of_other_pairs_Å": {"Mg–Mg": 3.58, "Ge–Ge": 3.89}, "lowest_mixture_of_other_formulas": [{"formula": "MgNiGe", "space_group": "Pnma", "share_of_atoms": 0.5, "formation_energy_eV_per_atom": -0.363, "structure_is_from": "the Materials Project"}, {"formula": "MgRuGe", "space_group": "P4/nmm", "share_of_atoms": 0.5, "formation_energy_eV_per_atom": -0.371, "structure_is_from": "OQMD"}], "energy_above_that_mixture_meV_per_atom": 8}, "notes_on_the_results": {"notes": ["The formation energy is relative to hcp Mg, ferromagnetic fcc Ni, hcp Ru and diamond Ge.", "No lower state came from starting with parallel or opposed spins."]}, "run_times": {"relaxation_and_ground_state": ["The learned potential PET-OMat, first guess at the structure, which DFT may not use (12 atoms): 8 s on 4 vCPUs (AMD EPYC).", "r²SCAN single point, 9 runs (12 atoms): from 11 s (240 k-points, light settings) to 28 s (200 k-points, spin-polarised, light settings) on 4 vCPUs (AMD EPYC), summing to 2.6 min.", "r²SCAN single point, 4 runs (24 atoms, spin-polarised, light settings): from 20 s (100 k-points) to 43 s (128 k-points) on 16 vCPUs (AMD EPYC), summing to 2.0 min.", "r²SCAN relaxation (12 atoms, 200 k-points, 5 steps): 11 s on 16 vCPUs (AMD EPYC).", "r²SCAN single point with band energies (12 atoms, 245 k-points, bands at 171 k-points): 22 s on 16 vCPUs (AMD EPYC).", "Together these used 52 vCPU-minutes."]}}